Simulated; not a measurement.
{"formula": "KBaPuBr6", "space_group": "P4_2nm", "property": "Bader charges", "method": {"name": "r²SCAN+U (U = 1 eV on Pu), with Bader's analysis of the density", "program": "our DFT code", "known_error": "In our tests on over 100 crystals, our DFT code's and VASP's mean charges of an element differed by 0.01 e in the median, and by about 0.3 e at most, in perchlorates, where our DFT code's match a calculation with all the electrons."}, "notes": ["A Bader charge is not an oxidation state: in a salt it's usually smaller, and in an alloy it also counts how the atoms share the space.", "Our own script averages the atoms' charges, and gives any maximum of the density on a bond between two like atoms of a non-metal or metalloid to those atoms.", "The values leave out spin–orbit coupling.", "The remaining notes are on the crystal's structure and ground state.", "With spin–orbit coupling a gap in r²SCAN+U is usually too narrow, so it needn't be nearer the real one than the gap without.", "r²SCAN+U can choose the wrong magnetic order, or give one to a crystal that really has none."], "caution": "The crystal's structure or ground state is in some doubt; see the notes after the results.", "structure": {"cell": {"a": 7.252, "c": 14.363}, "sites": [["K", "2a", 0, 0, 0], ["Ba", "2a", 0, 0, 0.3323], ["Pu", "2a", 0, 0, 0.666], ["Br", "4c", 0.1856, 0.1856, 0.5142], ["Br", "4c", 0.1883, 0.1883, 0.8166], ["Br", "4c", 0.218, 0.218, 0.1687]], "relaxed_in": "r²SCAN+U (U = 1 eV on Pu)", "starting_structure": "a calculated one from the Alexandria database"}, "values": {"mean_charges_e": {"K": 0.86, "Ba": 1.6, "Pu": 1.98, "Br": -0.74}, "mean_basin_volumes_Å3": {"K": 22.4, "Ba": 29.4, "Pu": 21.8, "Br": 45.7}}, "ground_state": {"method": "r²SCAN+U", "program": "our DFT code", "energy_above_hull_meV_per_atom": 55, "magnetic_order": "ferromagnetic", "kind_of_order_is_decided_in_this_method": false}, "notes_on_the_results": {"notes": ["The basins leave out 8% of the cell, where the density is under 0.001 electrons per bohr³.", "The remaining notes are on the crystal's structure and ground state.", "The ground state's moments on plutonium are the spins alone, without the orbital moments that spin–orbit coupling brings. The real moments on plutonium, and their order, may be quite different, or they may vanish.", "The magnetic order is undecided, since the lowest states are too close to rank with confidence. The spins lie 7.3 Å or more apart and hardly couple, so they would be paramagnetic at all but the lowest temperatures."]}, "run_times": {"this_property": ["Our DFT code, r²SCAN+U single point with Bader charges (18 atoms, 64 k-points, spin-polarised): 2.1 min on 16 vCPUs (Intel Xeon)."]}}